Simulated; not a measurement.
{"fragment": "Al(iPr-amd)Cl", "formula": "AlC8H17N2Cl", "abbreviations": {"iPr-amd": "N,N'-diisopropylacetamidinate, C8H17N2"}, "face": "CoAl(110)", "about": "Part of a network of reactions for the thermal atomic layer deposition of CoAl on itself. The slab was cut from the crystal at rev-vdW-DF2's lattice (a = 2.839 Å), and is 6.2 Å thick, with its lowest 50% of atoms held and Al and Co outermost. It's the face that NiAl and RhAl have lowest in rev-vdW-DF2, and its surface energy is 5% above that of CoAl's own lowest, (210), at the middle of the film's range of chemical potentials. In rev-vdW-DF2's tests of this slab with Cl, CO and an adatom, a finer k-mesh than the energies' moved an energy of adsorption by up to 0.02 eV (0.8%), a wider cell (where the site was the same) by 0.006 eV (0.3%), and more held layers by 0.04 eV (1.9%), where the percentages are of those energies' mean size. The clean slab has no moment in rev-vdW-DF2, but r²SCAN+rVV10 has a magnetic state that is 41 meV an atom lower, which isn't used.", "method": "Plane-wave PAW DFT. rev-vdW-DF2 made the structures and vibrations, from starts that learned potentials proposed, and r²SCAN+rVV10, optB88-vdW and RPBE are single points on those structures. optB88-vdW is close kin to rev-vdW-DF2, so their agreement shows little, and RPBE has no dispersion, so it binds large fragments too weakly. A star marks what is adsorbed. Each fragment is alone in its cell on a clean face, where a film that grows is crowded and rough. Energies are electronic, with no zero-point energy unless they say so. The slab is Al56Co56, with its lowest 56 atoms held, in a cell of 1.60 nm² by 25 Å, with a dipole correction. Its k-mesh is 2×2 shifted for structures and 2×2 shifted for energies, which are extrapolated from a Gaussian smearing of 0.2 eV. Each energy had a search for lower electronic states. rev-vdW-DF2's also tested for a magnet, and the other methods have spin only where it found one. Free molecules and solids were relaxed in rev-vdW-DF2 too, in cells and meshes of their own, and each method has one cutoff for them and the slab. Atoms count as bonded within 1.22 times the sum of their covalent radii plus 0.1 Å, and hollows of different stacking aren't told apart. Wavenumbers are with the slab held still, so by the reduced mass the stretch of a bond to one of its atoms is too low, by up to about half where that atom is much the lighter.", "search": "The learned potential PET-MAD relaxed 112 starts, which were made by docking it at random sites. It then tried 96 changes to the lowest. Another learned potential relaxed 144 more starts. DFT relaxed 4 of the proposed structures.", "known_errors": ["Against 9 binding energies of H, O and small molecules on Ru, Rh and Ir, derived from measurements, the mean absolute error was 0.33 eV (29% of the mean size) in rev-vdW-DF2, 0.49 (43%) in r²SCAN+rVV10, 0.33 (29%) in optB88-vdW and 0.29 (25%) in RPBE. In rev-vdW-DF2, all of them were too strong. RPBE's error is mostly that of NH₃ and two alkanes, which it binds too weakly or not at all. In rev-vdW-DF2, 7 differences between them of over 0.2 eV (0.61 on average) were 25% off, and 100% had the right sign. So rev-vdW-DF2 missed our pass mark (0.2 eV and 25%, with differences under 50% off and 85% right in sign). Trends between faces are barely tested. No measured case had a halogen, a precursor or a large ligand, or was on Mo or a compound.", "In all 26 whole reactions that were checked against tabulated enthalpies (of metal halides, carbonyls and RuO₄), all four methods put the way from the gaseous precursor to the film too far uphill, by a mean 1.6 to 1.9 eV a molecule (47% to 57% of the mean size). Their spread doesn't show this error, and how it's shared among the steps is unknown.", "A random 75 early fragments were searched again, about three times as hard and from another seed. In rev-vdW-DF2 that found a state over 0.1 eV lower (3% of a mean formation energy) in 6 of them, by at most 0.8 eV. The larger ones among them had had about 50 to 65 starts on PET-MAD, where later ones have 112."], "first_starts_that_became_something_else_on_PET-MAD": {"Al(iPr-amd)* + Cl*": 13, "Al(CH3CH(CH3)NC(CH2)NCH(CH3)CH3)* + Cl* + H*": 1, "Al(CH3CH(CH3)NCCH3)(CH3CH(CH3)N)Cl*": 1}, "formation_energy_eV": {"reaction": "Al(solid) + 8 CH4(g) + 2 NH3(g) + HCl(g) → Al(iPr-amd)Cl* + 11 H2(g)", "rev-vdW-DF2": 2.26, "r²SCAN+rVV10": 2.85, "optB88-vdW": 1.88, "RPBE": 5.52, "range": "3.64 eV, 116% of their mean size (0.97 eV without RPBE)", "signs": "agree"}, "in_rev-vdW-DF2": {"bonded": "Al to 2 Al and 1 Co; Cl to 1 Co", "bonds_to_the_slab_Å": {"Al1–Co(s)": [2.31], "Al1–Al(s)": [3.13, 3.13], "Cl29–Co(s)": [2.4]}, "own_bonds_Å": {"Al1–C6": 2.36, "C2–C6": 1.5, "Al1–N7": 1.95, "C6–N7": 1.34, "N7–C8": 1.46, "C8–C10": 1.53, "C8–C14": 1.53, "Al1–N18": 1.95, "C6–N18": 1.34, "N18–C19": 1.46, "C19–C21": 1.53, "C19–C25": 1.53, "Al1–Cl29": 2.32}, "bader_charge_e": 0.5, "bader_charges_e": {"Al1": 2.13, "C2": 0.01, "C6": 0.98, "N7": -1.35, "C8": 0.39, "C10": 0.01, "C14": 0.01, "N18": -1.35, "C19": 0.39, "C21": 0.01, "C25": 0.01, "Cl29": -0.74}, "work_function_eV": {"clean": 5.01, "with_it": 4.0}, "d_band_centre_of_the_bonded_atoms_when_clean_eV": -0.72, "largest_move_of_a_slab_atom_Å": 0.15, "wavenumbers_cm-1": "25 32 36 48 57 66 68 90 96 101 108 139 161 177 200 223 233 235 263 266 271 295 312 379 393 408 433 463 490 548 576 615 817 821 869 897 897 917 924 927 1007 1010 1061 1106 1112 1131 1150 1160 1234 1300 1301 1326 1333 1344 1345 1351 1364 1366 1405 1421 1421 1427 1429 1434 1437 1440 1443 1447 1470 1488 2884 2896 2899 2910 2920 2920 2959 2976 2982 2988 2988 3002 3004 3012 3014 3027 3067", "structure_Å": "Al1 0.00 0.00 2.11; C2 1.14 0.89 5.69; H3 1.26 1.98 5.79; H4 0.38 0.58 6.41; H5 2.09 0.41 5.95; C6 0.71 0.54 4.29; N7 -0.20 1.24 3.60; C8 -0.91 2.39 4.13; H9 -0.95 2.30 5.23; C10 -0.20 3.71 3.78; H11 -0.21 3.87 2.69; H12 0.85 3.70 4.11; H13 -0.71 4.56 4.25; C14 -2.36 2.39 3.62; H15 -2.87 1.45 3.87; H16 -2.92 3.23 4.06; H17 -2.38 2.52 2.53; N18 1.14 -0.52 3.60; C19 2.11 -1.49 4.11; H20 1.97 -1.57 5.20; C21 1.83 -2.86 3.51; H22 2.00 -2.86 2.42; H23 0.79 -3.18 3.69; H24 2.50 -3.62 3.94; C25 3.55 -1.05 3.84; H26 3.74 -1.02 2.75; H27 3.75 -0.05 4.24; H28 4.27 -1.76 4.28; Cl29 -1.85 -1.37 2.35; Al(s) 0.41 -2.20 -0.08; Al(s) -1.94 1.12 -0.07; Co(s) 0.37 0.27 -0.16; Co(s) -1.95 -1.37 -0.05"}, "doubts": ["Some of these results are doubtful; see the notes after them."], "notes_on_the_results": {"doubts": ["It had the program's warning on its electronic state: unconfirmed nonmagnetic state."]}, "run_times": ["a search for a fragment's poses with the learned potential PET-MAD (141 atoms): 1,258 s on 16 vCPUs (Intel Xeon).", "relaxations with a learned potential, and not DFT (141 atoms): 52 s on one shared H100.", "rev-vdW-DF2 relaxation of a slab, 5 runs (112 to 141 atoms): 90 to 574 s each on 16 vCPUs (AMD EPYC, Intel Xeon).", "rev-vdW-DF2 single point on a slab, with a search for lower electronic states, 3 runs (112 to 141 atoms): 39 to 4,243 s each on 16 vCPUs (AMD EPYC, Intel Xeon).", "r²SCAN+rVV10 single point on a slab, with a search for lower electronic states, 2 runs (112 to 141 atoms): 229 to 327 s each on 16 vCPUs (AMD EPYC).", "optB88-vdW single point on a slab, with a search for lower electronic states, 2 runs (112 to 141 atoms): 58 to 59 s each on 16 vCPUs (AMD EPYC).", "RPBE single point on a slab, with a search for lower electronic states, 2 runs (112 to 141 atoms): 37 to 127 s each on 16 vCPUs (AMD EPYC, Intel Xeon).", "rev-vdW-DF2 force constants of an adsorbate by finite differences in the DFT code, 5 runs (141 atoms): 928 to 2,738 s each on 16 vCPUs (Intel Xeon)."]}